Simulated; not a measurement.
{"formula": "RaMg2Sb2", "space_group": "P-3m1", "property": "spin–orbit splittings at the band edges", "method": {"name": "r²SCAN with spin–orbit coupling", "program": "dft", "known_error": "In our tests on 11 semiconductors with no atom heavier than tellurium, r²SCAN's split-off energies were typically 5% under the measured ones (in Carrier and Wei, arXiv:cond-mat/0403409), while its gaps are usually too narrow, and its spin splittings have had only one test against measurement (Sakano et al., arXiv:1205.3005)."}, "notes": ["The bands, and so the gap, were made self-consistent with spin–orbit coupling, with no atom moved.", "The crystal has an inversion, which with time reversal keeps every level twofold, so no band's spins are split.", "The remaining notes are on the crystal's structure and ground state.", "Nearly all the compounds of Ra from which the hull is built are copies of like elements' compounds, so a missing competing phase is likelier than usual.", "The gap in r²SCAN+rVV10 is typically 20 to 30% too narrow, by our tests.", "With spin–orbit coupling a gap in r²SCAN+rVV10 is usually too narrow, so it needn't be nearer the real one than the gap without."], "structure": {"cell": {"a": 4.805, "c": 8.36}, "sites": [["Ra", "1a", 0, 0, 0], ["Mg", "2d", "1/3", "2/3", 0.3791], ["Sb", "2d", "1/3", "2/3", 0.725]], "relaxed_in": "r²SCAN+rVV10", "starting_structure": "a calculated one, made by putting other elements into a structure from the Materials Project or the Crystallography Open Database, with its cell estimated from like compounds, by learned potentials and a fit to DFT's volumes"}, "values": {"r²SCAN_gap_without_the_coupling_eV": 1.25, "r²SCAN_gap_with_the_coupling_eV": 1.05, "valence_top_at": "Γ", "conduction_bottom_at": "M", "valence_split_off_energy_eV": 0.68, "valence_spin_splitting_meV": 0, "valence_spin_splitting_coefficient_α_eV_Å": 0, "conduction_spin_splitting_meV": 0, "conduction_spin_splitting_coefficient_α_eV_Å": 0}, "ground_state": {"method": "r²SCAN+rVV10", "program": "dft", "energy_above_hull_meV_per_atom": 0, "magnetic_order": "none"}, "notes_on_the_results": {"notes": ["Without the coupling, the valence edge at Γ has three levels within 108 meV. With it, the second pair of levels there lies 52 meV lower than the first, and the third 712 meV lower. That fits one threefold level which the crystal field has split, with a split-off energy of 680 meV, though the levels' orbitals weren't examined.", "Without the coupling, the conduction edge isn't a threefold level that lies clear of the other bands, so it gets no split-off energy."]}, "run_times": {"this_property": ["r²SCAN single point, 2 runs (5 atoms): 6 s (75 k-points) and 18 s (288 k-points) on 4 vCPUs (Intel Xeon).", "r²SCAN single point with band energies, 2 runs (5 atoms, 75 k-points): 10 s (bands at 28 k-points) and 13 s (bands at 68 k-points) on 4 vCPUs (Intel Xeon).", "r²SCAN+SOC single point with band energies (5 atoms, 75 k-points, with a search for the band edges over many further k-points): 53 s on 16 vCPUs (Intel Xeon).", "Together these used 17 vCPU-minutes."]}}